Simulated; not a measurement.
{"formula": "LaAu2Ga2Sn", "space_group": "P-3m1", "property": "optical response and colour of a metal", "method": {"name": "r²SCAN", "program": "dft", "known_error": "In our tests on 21 metals, its reflectance near 633 nm missed the measured one by 4 percentage points in the median, but by 19 to 28 in copper, TiN and AuAl₂, and in an earlier test by 38 in VN."}, "notes": ["The spectrum is that of independent particles, without local fields or spin–orbit coupling. The free electrons' damping isn't calculated, but taken as 0.1 eV. The transitions between bands are smeared by 0.1 eV, and their lifetimes, which would smooth peaks and dips, are left out.", "A reflectance is a flat surface's at normal incidence, and the colour is that of its mirror reflection in daylight. They and ε are means over polarisations. The film is free-standing and has that mean ε, and the sunlight is AM1.5G. The sphere is far smaller than the wavelength, and a value for a range is a mean over photon energy.", "r²SCAN puts the filled d bands of Au too high, so any transitions from them begin too low, in a true metal by some tenths of an eV. r²SCAN misplaces the f levels of La, so the transitions from or to them are unreliable.", "The lowest plasmon is taken as the first energy at which ε₁ rises through zero with an ε₂ under 2, or under 5 if that zero is sharp. The strongest peak of energy loss can lie far higher. Over 8 eV ε₁ often grazes zero, so the plasmon can be many eV wide, and another zero could have counted. Its energy hasn't been tested against measurement.", "The remaining notes are on the crystal's structure and ground state.", "r²SCAN puts grey tin, the reference for Sn, about 0.1 eV per atom too far below white tin, the metal (against the real difference in Mehl et al., arXiv:2010.07168). So a metal's formation energy can be about 0.1 eV too high for each Sn atom, as our fit to measured intermetallics also finds, with a wide scatter. That changes its energy above the hull only where elemental Sn is a competing phase."], "structure": {"cell": {"a": 4.537, "c": 7.312}, "sites": [["La", "1a", 0, 0, 0], ["Au", "2d", "1/3", "2/3", 0.2901], ["Ga", "2d", "1/3", "2/3", 0.748], ["Sn", "1b", 0, 0, 0.5]], "relaxed_in": "r²SCAN", "starting_structure": "a calculated one from the Alexandria database"}, "values": {"unscreened_plasma_energy_of_free_electrons_eV": 5.02, "least_unscreened_plasma_energy_over_polarisations_eV": 3.91, "polarisation_of_plasmon_and_onset": "across c", "lowest_plasmon_eV": 12.6, "interband_onset_eV": null, "reflectance_percent": {"450 nm": 61, "550 nm": 66, "633 nm": 66, "650 nm": 66}, "permittivity_at_633_nm": {"ε1": -11, "ε2": 23}, "interband_ε2": {"0.5 eV": 88, "0.75 eV": 62, "1 eV": 48, "1.25 eV": 42, "1.5 eV": 32, "2 eV": 23, "3 eV": 11, "5 eV": 6.5}, "plasmonic_quality_−ε1/ε2_at_633_nm": 0.45, "colour_CIELAB": {"L*": 85, "a*": -1, "b*": 4, "C*": 4}, "sunlight_absorbed_by_an_opaque_piece_percent": 31, "daylight_through_a_10_nm_film_percent": 21, "width_of_hyperbolic_range_eV": 0.0, "absorption_of_a_small_sphere_in_water_um2_per_um3": {"400 to 700 nm": 15, "700 to 1350 nm": 3.5}, "mean_interband_ε2_from_800_to_2500_nm": 52}, "ground_state": {"method": "r²SCAN", "program": "dft", "energy_above_hull_meV_per_atom": 116, "magnetic_order": "none"}, "notes_on_the_results": {"notes": ["The free electrons' plasma energy is 5.02 eV (5.5 across c and 3.9 along c). The plasmon is given for light polarised across c, where the crystal conducts best. With the transitions between bands, the lowest plasmon lies at 12.60 eV, where that polarisation's ε₁ rises through zero and ε₂, with the free electrons' part, is 0.83.", "For light polarised across c, the ε₂ of the transitions between bands is already over 1 at 0.3 eV, the lowest energy that is looked at, so no onset is given. A clear window, in which it stays under 1 just above the plasmon, is looked for only where the plasmon lies under 5 eV.", "At 633 nm, depending on the polarisation, it reflects 68% across c and 61% along c, a contrast of 7 points.", "The absorption of a small sphere of it in water has no strong, clear peak between 0.5 and 5 eV, but rises to 82 μm² per μm³ by 5 eV. The sphere's plasmon needs ε₁ near −3.5 and a small ε₂.", "From 1.01 eV to 1.35 eV, ε₁ is negative for one polarisation and positive for another. But to count as hyperbolic it has to be larger in size than ε₂ in both, and no such range is 0.05 eV wide. Within that stretch it comes nearest at 1.20 eV, where ε is −28 + 49i across c and 7.3 + 36i along c."]}, "run_times": {"this_property": ["r²SCAN single point with independent-particle optics (6 atoms, 576 k-points, 96 bands, k·p interpolation between the k-points): 2.0 min on 4 vCPUs (Intel Xeon)."]}}